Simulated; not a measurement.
{"material": "amorphous SiO₂/largely crystalline HfO₂ with an oxide layer of 50% Ca and 50% Pr", "family": "dipole layers between amorphous silica and largely crystalline hafnia", "design": {"dopant": "Pr", "codopant": "Ca", "share": 50}, "added_cations_1e14_per_cm2": {"Ca": 3.63, "Pr": 3.63}, "method": "Learned potentials made this structure. NEP89 quenched the two films, and PET-MAD relaxed them, and then, with every mass set to 25 u, melted the middle of the stack at 5000 K, held it at 3200 K for 4.5 ps, cooled it to 1400 K in 9 ps and then to 100 K, and relaxed it. r²SCAN in our DFT code at 500 eV (PAW, Γ point, dipole correction) then relaxed it for up to 12 steps, towards 0.12 eV/Å. Atoms tagged 0 stayed where the potentials put them, and those tagged 2 moved as one body. The undoped stacks' and crystalline oxides' values were calculated beforehand in our DFT code, with the same PAW files. A threshold shift is the vacuum step of a blank, which is the same stack with a layer of HfO₂, less this stack's. The learned potential is poor for open 4f shells, so it melted La in place of Pr, and only the DFT relaxation tells the two apart. There Pr is trivalent, with its 4f electrons held in the core, so their levels are left out of the gap.", "check_against_measurements": "This method missed its check: for six elements, differences between mean shifts were 0.32 V off, where 0.25 was allowed and predicting no change gives 0.44. That supports a large change's direction, and not its size. The other quantities are unchecked. No measured shift was compared for Ca. No measured shift was compared for Pr.", "limits": "There is no silicon channel, gate metal or fixed charge, and the layer was put at the interface by hand. The potentials have no explicit long-range electrostatics. PET-MAD's energies favour large dipoles more than r²SCAN's do, so it probably exaggerates differences between layers. The slab's free faces can set its gap. The melt's height is fixed by an assumed volume for each oxide, which the added thickness mostly repeats.", "note": "This is one small glass. Its step scatters from glass to glass by 0.6 to 1.2 V, depending on the layer, so only the mean of many is a prediction. A state's shares are as our DFT code divides it among the atoms, and another division would give other shares.", "caution": "Some of these results are doubtful; see the notes after them.", "zero_of_the_shifts": "The blank only adds HfO₂ to HfO₂, which should shift nothing, yet its vacuum step lies 0.26 ± 0.05 V from that of the stack with no layer, for an unknown cause. So the zero of these shifts is unsure by about that much, and those from the blank were mostly more negative than the measured ones.", "threshold_shift_of_all_cells_V": {"mean": -0.807, "standard_error": 0.086, "cells": 125, "mean_from_the_stack_with_no_layer": -0.549}, "r2SCAN": {"vacuum_step_hafnia_less_silica_eV": -0.634, "slab_gap_eV": 3.872, "highest_filled_state_shares": {"O": 0.94, "Si": 0.0, "Hf": 0.05, "Pr": 0.0, "Ca": 0.01}, "lowest_empty_state_shares": {"O": 0.47, "Si": 0.04, "Hf": 0.04, "Pr": 0.09, "Ca": 0.36}, "threshold_shift_V": -1.026, "largest_force_left_eV_per_angstrom": 0.079, "dopants": {"Ca": {"effective_coordination_number": 4.19, "oxygen_bond_angstrom": 2.287, "share_of_its_oxygens_on_Si": 0.53, "share_of_its_oxygens_on_Hf": 0.59}, "Pr": {"effective_coordination_number": 5.34, "oxygen_bond_angstrom": 2.414, "share_of_its_oxygens_on_Si": 0.36, "share_of_its_oxygens_on_Hf": 0.73}}, "Si_O_Si_bridges": 42, "oxygens_on_one_Si": 12, "O_O_bonds": 0}, "structure_from_the_learned_potentials": {"cell_angstrom": [10.5, 10.5, 29.0], "elements": "O O O O O O Si O O O O Si O Si O O O O O O Si Si O O O Si O O Si Si O O Si O O O Si Si O O O Si O Si O Si O O O O O Si Si Si O O Si Si O Si O Si O Si O O O Si O O O Si O Hf Hf O O Hf O Hf Hf O O Hf O O Hf O O O O O Hf Hf Hf O O O O O O Hf O Hf O O O Hf O Hf O Hf Hf Hf O O Hf O O O O O O Hf O O O O O O O O Hf O O O Hf Hf O O Hf Hf O O O O O O O Pr Pr O O Ca O Ca Pr Ca Pr O O Ca", "tags": "011100101001001010101011100101000010110010110100011001110010010011011101122211221122222221111111222122221222111221111121211112221121122121222111111111111111111111", "positions_angstrom": [[5.513, 0.102, 5.508], [9.918, 0.61, 9.88], [10.342, 7.538, 13.663], [3.848, 8.074, 10.402], [1.048, 9.253, 6.271], [4.401, 6.578, 8.396], [4.368, 3.662, 9.71], [0.268, 1.223, 5.467], [7.394, 2.546, 10.884], [9.171, 1.807, 7.453], [7.974, 6.078, 5.339], [5.145, 1.705, 13.776], [6.774, 4.021, 6.317], [9.333, 6.546, 8.08], [6.424, 7.258, 10.232], [2.059, 8.61, 8.585], [8.688, 8.889, 9.931], [5.366, 3.629, 8.399], [8.935, 6.374, 9.682], [2.837, 3.448, 8.958], [5.087, 7.665, 9.362], [8.251, 4.642, 6.117], [4.391, 4.889, 10.712], [4.145, 5.072, 14.983], [9.946, 4.523, 12.562], [6.03, 10.327, 8.522], [4.247, 4.987, 6.354], [6.312, 0.216, 10.053], [10.263, 1.562, 8.605], [2.374, 9.005, 10.107], [8.074, 7.434, 7.526], [4.642, 2.486, 6.1], [9.298, 1.867, 5.833], [9.106, 3.44, 5.395], [9.574, 9.754, 12.229], [2.879, 0.58, 6.007], [6.136, 1.602, 10.948], [1.348, 6.91, 13.944], [4.71, 0.629, 7.981], [7.489, 8.835, 5.412], [10.476, 5.11, 17.811], [4.408, 0.924, 6.391], [2.499, 7.982, 13.756], [9.111, 8.445, 13.086], [7.22, 0.104, 7.468], [0.9, 4.708, 11.952], [5.75, 8.758, 8.285], [9.016, 5.047, 7.506], [2.831, 7.26, 6.451], [1.698, 3.298, 11.517], [8.32, 7.407, 12.052], [1.318, 0.357, 6.387], [1.547, 7.996, 7.178], [1.548, 3.67, 9.905], [1.803, 5.772, 12.778], [0.892, 5.148, 10.308], [7.268, 7.373, 6.092], [4.265, 6.544, 6.774], [5.595, 3.267, 13.758], [5.257, 3.793, 6.786], [1.049, 0.831, 7.924], [5.597, 4.39, 15.012], [5.643, 7.14, 6.132], [7.098, 10.354, 5.856], [4.738, 2.289, 10.513], [2.854, 10.28, 10.898], [0.276, 7.023, 7.46], [9.944, 9.68, 10.644], [5.817, 0.97, 12.476], [0.184, 2.986, 9.259], [8.124, 0.929, 5.195], [8.013, 7.522, 10.47], [2.253, 5.408, 19.876], [0.464, 1.926, 23.375], [0.465, 7.18, 23.373], [5.718, 3.079, 23.796], [7.537, 4.809, 18.153], [3.684, 1.139, 16.193], [9.219, 8.33, 23.797], [9.216, 9.765, 22.269], [0.532, 1.112, 19.705], [9.116, 10.032, 20.113], [2.21, 8.328, 23.799], [7.464, 7.182, 23.378], [7.464, 0.676, 21.788], [3.964, 0.676, 21.786], [2.215, 4.514, 22.276], [5.715, 8.33, 23.805], [9.215, 5.888, 23.746], [8.376, 7.143, 16.249], [5.702, 2.15, 19.933], [7.263, 10.119, 17.988], [5.532, 8.958, 18.309], [4.133, 6.188, 19.629], [7.495, 0.828, 19.703], [5.73, 4.827, 20.157], [7.468, 3.402, 21.981], [3.965, 5.927, 21.791], [0.468, 5.919, 21.793], [4.368, 5.091, 18.02], [0.466, 3.393, 21.984], [3.964, 7.178, 23.377], [5.712, 0.638, 23.743], [2.214, 9.763, 22.268], [6.011, 3.497, 16.285], [0.465, 8.643, 21.975], [2.218, 5.886, 23.747], [5.716, 4.519, 22.272], [3.604, 1.224, 13.91], [3.953, 1.16, 19.71], [2.342, 2.553, 15.884], [5.714, 9.767, 22.274], [9.219, 4.517, 22.275], [7.539, 5.995, 19.731], [8.095, 8.892, 14.235], [9.293, 4.722, 20.141], [0.357, 6.096, 19.523], [5.694, 10.049, 20.131], [2.213, 3.075, 23.804], [7.472, 2.265, 18.185], [3.965, 3.401, 21.987], [0.386, 10.373, 18.021], [0.526, 2.51, 18.2], [5.776, 3.553, 18.385], [9.213, 2.06, 19.936], [9.214, 0.636, 23.741], [3.966, 8.65, 21.988], [0.464, 0.669, 21.79], [9.094, 7.226, 19.6], [5.594, 0.955, 15.182], [7.464, 5.928, 21.793], [2.279, 2.086, 20.068], [6.672, 7.602, 14.956], [9.215, 3.078, 23.801], [5.713, 5.888, 23.746], [2.207, 10.021, 19.983], [7.465, 1.932, 23.371], [2.18, 9.237, 18.111], [7.464, 8.65, 21.987], [2.214, 0.633, 23.74], [3.964, 1.928, 23.372], [9.246, 3.428, 18.382], [4.146, 2.35, 17.86], [5.402, 7.805, 13.425], [1.138, 6.043, 15.293], [6.765, 5.506, 14.694], [4.066, 10.39, 18.008], [2.287, 10.227, 16.25], [6.076, 7.315, 19.358], [3.916, 9.528, 12.841], [2.445, 4.577, 16.795], [3.675, 7.876, 18.617], [0.802, 8.773, 10.632], [7.423, 1.643, 16.136], [5.684, 8.39, 16.412], [0.524, 1.426, 16.291], [9.285, 5.282, 15.469], [4.227, 5.911, 12.686], [9.207, 8.699, 17.909], [0.932, 7.678, 18.358], [9.241, 2.992, 16.224], [8.825, 4.075, 10.608]]}, "structure_after_r2SCAN": {"cell_angstrom": [10.5, 10.5, 29.0], "elements": "O O O O O O Si O O O O Si O Si O O O O O O Si Si O O O Si O O Si Si O O Si O O O Si Si O O O Si O Si O Si O O O O O Si Si Si O O Si Si O Si O Si O Si O O O Si O O O Si O Hf Hf O O Hf O Hf Hf O O Hf O O Hf O O O O O Hf Hf Hf O O O O O O Hf O Hf O O O Hf O Hf O Hf Hf Hf O O Hf O O O O O O Hf O O O O O O O O Hf O O O Hf Hf O O Hf Hf O O O O O O O Pr Pr O O Ca O Ca Pr Ca Pr O O Ca", "tags": "011100101001001010101011100101000010110010110100011001110010010011011101122211221122222221111111222122221222111221111121211112221121122121222111111111111111111111", "positions_angstrom": [[5.513, 0.102, 5.508], [9.926, 0.621, 9.863], [10.321, 7.703, 13.637], [3.838, 8.075, 10.4], [1.048, 9.253, 6.271], [4.401, 6.578, 8.396], [4.365, 3.681, 9.702], [0.268, 1.223, 5.467], [7.47, 2.568, 10.654], [9.171, 1.807, 7.453], [7.974, 6.078, 5.339], [5.296, 1.938, 13.566], [6.774, 4.021, 6.317], [9.333, 6.546, 8.08], [6.421, 7.265, 10.225], [2.059, 8.61, 8.585], [8.682, 8.925, 9.891], [5.366, 3.629, 8.399], [8.918, 6.409, 9.679], [2.837, 3.448, 8.958], [5.079, 7.671, 9.36], [8.251, 4.642, 6.117], [4.376, 4.94, 10.653], [4.255, 5.272, 14.684], [9.942, 4.752, 12.472], [6.03, 10.327, 8.522], [4.247, 4.987, 6.354], [6.332, 0.216, 10.033], [10.263, 1.562, 8.605], [2.363, 8.984, 10.116], [8.074, 7.434, 7.526], [4.642, 2.486, 6.1], [9.298, 1.867, 5.833], [9.106, 3.44, 5.395], [9.629, 9.882, 12.168], [2.879, 0.58, 6.007], [6.214, 1.646, 10.846], [1.364, 7.093, 13.783], [4.71, 0.629, 7.981], [7.489, 8.835, 5.412], [10.591, 5.43, 17.478], [4.408, 0.924, 6.391], [2.485, 8.191, 13.617], [9.106, 8.608, 13.026], [7.22, 0.104, 7.468], [0.886, 4.901, 11.83], [5.75, 8.758, 8.285], [9.016, 5.047, 7.506], [2.831, 7.26, 6.451], [1.664, 3.458, 11.496], [8.327, 7.528, 12.034], [1.318, 0.357, 6.387], [1.547, 7.996, 7.178], [1.535, 3.716, 9.866], [1.778, 6.052, 12.529], [0.865, 5.214, 10.154], [7.268, 7.373, 6.092], [4.265, 6.544, 6.774], [5.79, 3.48, 13.47], [5.257, 3.793, 6.786], [1.049, 0.831, 7.924], [5.719, 4.627, 14.704], [5.643, 7.14, 6.132], [7.098, 10.354, 5.856], [4.78, 2.322, 10.506], [2.806, 10.301, 10.853], [0.276, 7.023, 7.46], [9.956, 9.691, 10.593], [6.006, 1.068, 12.387], [0.189, 2.986, 9.249], [8.124, 0.929, 5.195], [8.002, 7.572, 10.454], [2.394, 5.738, 19.446], [0.61, 2.276, 23.004], [0.611, 7.531, 23.003], [5.863, 3.429, 23.426], [7.691, 5.122, 17.78], [3.772, 1.489, 15.907], [9.364, 8.68, 23.427], [9.362, 10.116, 21.899], [0.684, 1.457, 19.339], [9.242, 10.363, 19.739], [2.356, 8.678, 23.429], [7.61, 7.532, 23.008], [7.61, 1.027, 21.418], [4.11, 1.026, 21.416], [2.361, 4.865, 21.906], [5.861, 8.68, 23.435], [9.361, 6.238, 23.376], [8.333, 7.474, 16.099], [5.826, 2.496, 19.577], [7.382, 10.45, 17.603], [5.635, 9.312, 17.973], [4.285, 6.532, 19.255], [7.62, 1.156, 19.344], [5.884, 5.172, 19.789], [7.614, 3.753, 21.611], [4.111, 6.278, 21.421], [0.614, 6.269, 21.423], [4.524, 5.454, 17.649], [0.612, 3.744, 21.614], [4.11, 7.529, 23.007], [5.858, 0.989, 23.373], [2.36, 10.114, 21.898], [6.157, 3.747, 15.975], [0.611, 8.993, 21.604], [2.363, 6.236, 23.377], [5.862, 4.869, 21.902], [3.737, 1.531, 13.645], [4.064, 1.527, 19.372], [2.408, 2.841, 15.528], [5.86, 10.117, 21.903], [9.364, 4.867, 21.905], [7.677, 6.332, 19.351], [8.081, 9.172, 14.1], [9.425, 5.055, 19.781], [0.481, 6.44, 19.169], [5.843, 10.394, 19.775], [2.359, 3.426, 23.434], [7.604, 2.584, 17.86], [4.111, 3.752, 21.617], [0.52, 10.723, 17.634], [0.691, 2.862, 17.824], [5.905, 3.891, 18.035], [9.364, 2.386, 19.589], [9.36, 0.986, 23.371], [4.112, 9.0, 21.618], [0.61, 1.019, 21.419], [9.236, 7.559, 19.283], [5.683, 1.232, 15.002], [7.61, 6.279, 21.423], [2.397, 2.461, 19.738], [6.672, 7.845, 14.784], [9.361, 3.428, 23.431], [5.859, 6.238, 23.376], [2.316, 10.387, 19.622], [7.611, 2.283, 23.0], [2.298, 9.568, 17.752], [7.61, 9.0, 21.616], [2.359, 0.984, 23.37], [4.11, 2.279, 23.002], [9.376, 3.734, 18.052], [4.193, 2.758, 17.546], [5.433, 8.066, 13.218], [1.212, 6.153, 15.074], [6.87, 5.771, 14.42], [4.167, 10.764, 17.688], [2.444, 10.512, 15.871], [6.22, 7.65, 18.955], [3.917, 9.768, 12.832], [2.495, 4.764, 16.659], [3.79, 8.258, 18.359], [0.778, 8.736, 10.603], [7.581, 1.86, 15.847], [5.576, 8.733, 16.082], [0.608, 1.744, 15.883], [9.326, 5.58, 15.272], [4.21, 6.198, 12.507], [9.331, 9.058, 17.626], [1.053, 8.011, 17.988], [9.344, 3.292, 15.908], [8.834, 4.15, 10.549]]}, "notes_on_the_results": {"known_limit": "Where our DFT code holds a lanthanide's 4f shell in the core, it uses pslibrary's PAW files with an added f projector. That projector was set by agreement with VASP, so a repeat in VASP isn't wholly independent. "}, "run_times": ["melt and quench of 2 cells with the learned potential PET-MAD, 64 runs (162 atoms): 2,072 to 5,404 s each on 4 vCPUs (AMD EPYC, Intel Xeon).", "r²SCAN relaxation in our DFT code, 126 runs (162 atoms): 146 to 1,388 s each on 16 vCPUs (AMD EPYC, Intel Xeon).", "HSE06 single point in our DFT code, 4 runs (162 atoms): 453 to 1,267 s each on 16 vCPUs (AMD EPYC, Intel Xeon)."]}